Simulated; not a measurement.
{"fragment": "AlH(N(CH3)2)2", "formula": "AlC4H13N2", "face": "D0₂₃-ZrAl₃(110)", "about": "Part of a network of reactions for the thermal atomic layer deposition of ZrAl3 on itself. The slab was cut from the crystal at rev-vdW-DF2's lattice (a = 4.007, c = 17.296 Å), and is 8.6 Å thick, with its lowest 57% of atoms held and Al outermost. In rev-vdW-DF2 it had the lowest surface energy of 26 endings of 5 low-index faces that aren't polar, each in its smallest cell, at chemical potentials midway between those of the film's equilibria with its two neighbouring solids. In rev-vdW-DF2's tests of this slab with Cl, CO and an adatom, a finer k-mesh than the energies' moved an energy of adsorption by up to 0.03 eV (1.9%), a wider cell (where the site was the same) by 0.01 eV (0.7%), and more held layers by 0.05 eV (3.6%), where the percentages are of those energies' mean size. The film is taken to be this form of the crystal, though it may grow in another, or be amorphous.", "method": "Plane-wave PAW DFT. rev-vdW-DF2 made the structures and vibrations, from starts that learned potentials proposed, and r²SCAN+rVV10, optB88-vdW and RPBE are single points on those structures. optB88-vdW is close kin to rev-vdW-DF2, so their agreement shows little, and RPBE has no dispersion, so it binds large fragments too weakly. A star marks what is adsorbed. Each fragment is alone in its cell on a clean face, where a film that grows is crowded and rough. Energies are electronic, with no zero-point energy unless they say so. The slab is Al66Zr18, with its lowest 48 atoms held, in a cell of 1.47 nm² by 25 Å, with a dipole correction. Its k-mesh is 2×2 shifted for structures and 3×3 shifted for energies, which are extrapolated from a Gaussian smearing of 0.2 eV. Each energy had a search for lower electronic states. rev-vdW-DF2's also tested for a magnet, and the other methods have spin only where it found one. Free molecules and solids were relaxed in rev-vdW-DF2 too, in cells and meshes of their own, and each method has one cutoff for them and the slab. Atoms count as bonded within 1.22 times the sum of their covalent radii plus 0.1 Å, and hollows of different stacking aren't told apart. Wavenumbers are with the slab held still, so by the reduced mass the stretch of a bond to one of its atoms is too low, by up to about half where that atom is much the lighter.", "search": "The learned potential PET-MAD relaxed 112 starts, which were made by docking it at random sites. It then tried 96 changes to the lowest. Another learned potential relaxed 144 more starts. DFT relaxed 3 of the proposed structures.", "known_errors": ["Against 9 binding energies of H, O and small molecules on Ru, Rh and Ir, derived from measurements, the mean absolute error was 0.33 eV (29% of the mean size) in rev-vdW-DF2, 0.49 (43%) in r²SCAN+rVV10, 0.33 (29%) in optB88-vdW and 0.29 (25%) in RPBE. In rev-vdW-DF2, all of them were too strong. RPBE's error is mostly that of NH₃ and two alkanes, which it binds too weakly or not at all. In rev-vdW-DF2, 7 differences between them of over 0.2 eV (0.61 on average) were 25% off, and 100% had the right sign. So rev-vdW-DF2 missed our pass mark (0.2 eV and 25%, with differences under 50% off and 85% right in sign). Trends between faces are barely tested. No measured case had a halogen, a precursor or a large ligand, or was on Mo or a compound.", "In all 26 whole reactions that were checked against tabulated enthalpies (of metal halides, carbonyls and RuO₄), all four methods put the way from the gaseous precursor to the film too far uphill, by a mean 1.6 to 1.9 eV a molecule (47% to 57% of the mean size). Their spread doesn't show this error, and how it's shared among the steps is unknown.", "A random 75 early fragments were searched again, about three times as hard and from another seed. In rev-vdW-DF2 that found a state over 0.1 eV lower (3% of a mean formation energy) in 6 of them, by at most 0.8 eV. The larger ones among them had had about 50 to 65 starts on PET-MAD, where later ones have 112."], "first_starts_that_became_something_else_on_PET-MAD": {"Al(N(CH3)2)2* + H*": 4}, "adsorption_energy_eV": {"reaction": "AlH(N(CH3)2)2(g) → AlH(N(CH3)2)2*", "rev-vdW-DF2": -3.05, "r²SCAN+rVV10": -3.3, "optB88-vdW": -3.02, "RPBE": -1.76, "range": "1.54 eV, 55% of their mean size (0.28 eV without RPBE)", "signs": "agree"}, "formation_energy_eV": {"reaction": "Al(solid) + 4 CH4(g) + 2 NH3(g) → AlH(N(CH3)2)2* + 4.5 H2(g)", "rev-vdW-DF2": 0.6, "r²SCAN+rVV10": 0.93, "optB88-vdW": 0.35, "RPBE": 2.8, "range": "2.45 eV, 209% of their mean size (0.58 eV without RPBE)", "signs": "agree"}, "desorption": {"about": "Whole, by detailed balance with an ideal gas, assuming that every collision sticks with no barrier, on 15 sites a nm². It may react sooner. The adsorbate's atoms vibrate harmonically on a rigid slab, with imaginary modes and those under 50 cm⁻¹ raised to that, which understates the entropy of what is loosely bound.", "°C": [200, 300, 400], "rev-vdW-DF2_zero_point_change_on_adsorbing_eV": 0.06, "free_energy_of_adsorption_at_10_Pa_eV": {"rev-vdW-DF2": [-1.48, -1.17, -0.85], "r²SCAN+rVV10": [-1.73, -1.42, -1.1], "optB88-vdW": [-1.46, -1.14, -0.83], "RPBE": [-0.2, 0.12, 0.43]}, "log10_rate_constant_per_s": {"rev-vdW-DF2": [-11.9, -6.4, -2.6], "r²SCAN+rVV10": [-14.6, -8.6, -4.5], "optB88-vdW": [-11.6, -6.2, -2.4], "RPBE": [1.8, 4.9, 7.0], "range": [16.4, 13.5, 11.5], "range_without_RPBE": [3.0, 2.4, 2.1]}}, "in_rev-vdW-DF2": {"bonded": "Al to 3 Al and 1 Zr; N to 1 Al (×2); H to 1 Al", "bonds_to_the_slab_Å": {"Al1–Al(s)": [2.63, 2.79, 2.83], "Al1–Zr(s)": [2.79], "N6–Al(s)": [2.11], "N15–Al(s)": [2.08], "H20–Al(s)": [1.78]}, "own_bonds_Å": {"Al1–N6": 1.96, "C2–N6": 1.48, "N6–C7": 1.48, "Al1–N15": 1.97, "C11–N15": 1.48, "N15–C16": 1.48, "Al1–H20": 1.77}, "bader_charge_e": -1.24, "bader_charges_e": {"Al1": 1.41, "C2": 0.3, "N6": -1.49, "C7": 0.29, "C11": 0.3, "N15": -1.49, "C16": 0.29}, "work_function_eV": {"clean": 4.21, "with_it": 3.48}, "d_band_centre_of_the_bonded_atoms_when_clean_eV": 1.24, "largest_move_of_a_slab_atom_Å": 0.24, "wavenumbers_cm-1": "80 90 106 125 144 157 185 192 204 231 246 250 263 278 303 345 353 407 416 488 531 716 881 889 1019 1020 1076 1076 1092 1095 1135 1136 1189 1202 1203 1225 1383 1384 1409 1412 1413 1418 1433 1434 1437 1438 1450 1454 2878 2885 2891 2894 2931 2942 2947 2948 2956 2966 3001 3015", "poses_and_their_eV_above_it_on_the_structures_mesh": [["Al to 3 Al and 1 Zr; N to 1 Al (×2); H to 1 Al", 0.0], ["Al to 2 Al and 1 Zr; N to 1 Al (×2)", 0.21]], "structure_Å": "Al1 0.00 0.00 1.18; C2 -1.67 1.55 3.03; H3 -1.13 1.28 3.96; H4 -2.69 1.86 3.29; H5 -1.16 2.41 2.57; N6 -1.69 0.41 2.09; C7 -2.34 -0.75 2.76; H8 -2.36 -1.62 2.08; H9 -3.38 -0.50 3.03; H10 -1.79 -1.03 3.67; C11 2.40 -0.83 2.74; H12 2.21 -1.83 2.32; H13 3.50 -0.70 2.82; H14 1.97 -0.78 3.75; N15 1.83 0.22 1.87; C16 2.15 1.54 2.45; H17 1.73 1.63 3.47; H18 3.25 1.68 2.52; H19 1.74 2.35 1.83; H20 0.10 -1.74 1.46; Zr(s) -0.14 0.50 -1.56; Al(s) -2.51 0.89 0.21; Al(s) 2.47 0.03 -0.11; Al(s) 0.39 -2.18 -0.25"}, "run_times": ["a search for a fragment's poses with the learned potential PET-MAD (104 atoms): 806 s on 16 vCPUs (AMD EPYC).", "relaxations with a learned potential, and not DFT (104 atoms): 11 s on one shared H100.", "rev-vdW-DF2 relaxation of a slab, 4 runs (84 to 104 atoms): 34 to 170 s each on 16 vCPUs (AMD EPYC, Intel Xeon).", "rev-vdW-DF2 single point on a slab, with a search for lower electronic states, 3 runs (84 to 104 atoms): 63 to 482 s each on 16 vCPUs (AMD EPYC, Intel Xeon).", "r²SCAN+rVV10 single point on a slab, with a search for lower electronic states, 2 runs (84 to 104 atoms): 99 to 178 s each on 16 vCPUs (AMD EPYC, Intel Xeon).", "optB88-vdW single point on a slab, with a search for lower electronic states, 2 runs (84 to 104 atoms): 56 to 115 s each on 16 vCPUs (AMD EPYC, Intel Xeon).", "RPBE single point on a slab, with a search for lower electronic states, 2 runs (84 to 104 atoms): 31 to 34 s each on 16 vCPUs (AMD EPYC).", "rev-vdW-DF2 force constants of an adsorbate by finite differences in the DFT code, 4 runs (104 atoms): 347 to 887 s each on 16 vCPUs (AMD EPYC, Intel Xeon)."]}